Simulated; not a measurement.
{"property": "core-level binding energies and their shifts (XPS)", "surface": "bare Si(100), with buckled dimers (p(2×2))", "species": "SiI4 (silicon tetraiodide), adsorbed whole. 1 of its I is bonded to 1 Si of the surface.", "structure_from": "r²SCAN+rVV10 in our DFT code relaxed it, after a search with a learned potential. It's the lowest structure found in which the adsorbate stays whole, but the search also met a lower product of a reaction. In that functional it lies at -0.85 eV from the clean slab and the free adsorbate.", "series": ["Core levels after adsorption of the compounds SiX4 on bare Si(100), with buckled dimers (p(2×2)), changing the ligands", "Core levels after adsorption of the compounds MI4 on bare Si(100), with buckled dimers (p(2×2)), changing the central atom M", "Core levels after adsorption of SiI4 on Si(100), changing how the surface is ended"], "slab": "The slab was cut from the bulk crystal, with 7 atomic layers and an H-capped back. The lowest 2 layers and their H are held. Here its cell has 57 Si, 16 H and 4 I in all, on 1.18 nm², which makes 0.85 of the added species per nm². The p(2×2) buckling stands in for the real face's closely related c(4×2).", "definition": "A binding energy is the energy that takes one electron out of that atom's core shell, with the other electrons relaxed and the nuclei held, as in the main line of an X-ray photoelectron spectrum (XPS). It counts from the clean face's vacuum level, with the substrate's own lines held where they are on the clean face, as spectra are aligned in practice. A measured spectrum counts from the sample's Fermi level, and so lies several eV lower, so it's the distances between the lines here, the substrate's included, that compare with one. A shift is this line less the other, so that a positive one is a higher binding energy. Its initial-state part is the change in the depth of the shell's Kohn–Sham level without a hole, and its final-state part is the rest, which is negative where the hole is better screened. Satellites, multiplets and vibrations are left out.", "method": "Plane-wave PAW DFT in VASP 6.6.1, in r²SCAN, HSE06 and PBEsol, all on that one structure, with a cutoff of 450 eV, real-space projectors, Gaussian smearing of 0.05 eV, a shifted 2×2 mesh, and the Coulomb kernel cut off across the vacuum. The PAW files are Si_GW, H and I. Each energy is the difference of two self-consistent total energies, with and without the hole (ΔSCF). The hole is spherical and has no spin, and the rest of the core is frozen. The runs have no spin. The electron leaves the slab. Our own classical correction turns the thin slab, with a hole in every cell, into a thick solid with one hole. It treats the hole as a charge in a layered dielectric (after Komsa and Pasquarello, Phys. Rev. Lett. 110, 095505, 2013), whose permittivity is the slab's own answer to a field in r²SCAN. With a hole the bands' fillings are held, with few or no empty bands, so VASP's warnings of too few bands and of their order are expected. The energy is minimised until a step gains under 3 meV, or for at most 16 steps (twice, if those still gain over 30), in PBEsol from the ground state's orbitals, and then in each other functional from the last one's. That aims at the state which grows out of the ground state, though where the hole pulls an empty level down, electrons can drift into it. HSE06 took one point of that mesh, plus r²SCAN's change from there to the whole mesh. Charges are Bader's, from critic2, and count the hole's own. They're only a rough guide to a shift, since a hole makes its atom's basin swell, and the border between two atoms of one element moves easily. So a species' gain of Bader electrons overstates what the hole draws from the slab, most of all where its atom is bonded to the surface. A bond here is a distance within about 0.4 Å of the sum of two covalent radii.", "scale": "The calculation gives only differences, so each functional is made to match one measured line of each element, which no shift depends on: Si 2p3/2 at 107.1 eV in SiH4 gas (our estimate from the 107.3 eV that Ozaki et al., 2016 give for Si 2p, which we take for the doublet's centre); I 3d5/2 at 627.56 eV in HI gas (as given by Beach, 1985).", "known_errors": "Our lab check was on bare and ended faces of Si, Ge, diamond and SiC, small organic molecules on Si and Ge, and bare III–V faces. r²SCAN missed 31 measured shifts between two lines of one element in one sample by 0.12 eV on average, or 25% of their mean size (HSE06 by 0.12 eV and PBEsol by 0.14 eV), and by 0.6 at most, and had the right sign in 24 of the 25 of 0.2 eV or more. It missed 6 distances between lines of unlike elements by 0.17 eV on average, or 0.06% (HSE06 by 0.16 eV and PBEsol by 0.24 eV), and by 0.3 at most. In a change of those from one species or surface to another it missed by 0.23 eV, or 25% of the changes' mean size. That met our own marks. It had no case like this one, with such a species on this sort of substrate, so these values' errors may be larger. On the molecules by which we chose the PAW files, r²SCAN's shifts differed on average from those of all-electron PySCF, whose whole core relaxes, by 0.18 eV for Si (7%; 6 molecules; 0.11 eV in the final-state part alone) and 0.05 eV for I (1%; 3 molecules; 0.32 eV in the final-state part alone). In tests on a few insulators and semiconductors, a line moved by 0.03 eV on average and 0.16 at most with the holes twice as far apart, at the same coverage (21 holes, in PBEsol); by 0.03 eV on average and 0.10 at most with a thicker slab (9 holes, in PBEsol); by 0.01 eV on average and 0.08 at most with a finer k-mesh (15 holes, in PBEsol); by 0.03 eV on average and 0.13 at most with a cutoff of 600 eV and exact projectors (9 holes, in r²SCAN). No shift of a surface species from a free molecule was checked against measurements, and such a one also has the error of the face's vacuum level. The lines are for this coverage, and include the field of the species in the other cells. In three PBEsol tests outside metals, a quarter of the coverage moved a line by 0.14 to 0.37 eV, or 14 to 27% of the species' change to the vacuum level. A line also depends on its structure: bonds 0.02 Å shorter moved one molecule's Hf 4f by 0.22 eV.", "substrate": {"about": "Its own lines are of a hole on one atom near the clean slab's middle, which is only 4 Å under its outermost atoms, moved by their initial-state shifts to the mean of that element's atoms there.", "binding_energy_eV": {"Si 2p3/2": {"r²SCAN": 104.24, "HSE06": 104.29, "PBEsol": 104.34}}, "standard_deviation_of_those_atoms'_levels_in_r²SCAN_eV": {"Si": 0.17}, "electronic_permittivity_in_the_slab's_middle_in_r²SCAN": 12.8, "change_of_the_vacuum_level_from_the_clean_face's_in_r²SCAN_eV": -0.58}, "lines": [{"line": "Si 2p3/2", "atom": "Si1", "which_is": "Si in SiI4, bonded to 4 I", "atoms_like_it_with_itself": 1, "bond_lengths_ang": {"I": [2.44, 2.44, 2.44, 2.55]}, "height_over_the_clean_face's_outermost_heavy_atom_ang": 3.1, "doubt": "Its energy was slow to settle, probably as electrons drifted into a level that the hole pulls down. So every functional's value may include some or all of that transfer, and a measured line may be split, or lie higher. ", "binding_energy_eV": {"r²SCAN": 106.92, "HSE06": 107.17, "PBEsol": 106.74}, "shifts": [{"from": "the substrate's own line", "eV": {"r²SCAN": 2.67, "HSE06": 2.88, "PBEsol": 2.4}, "initial-state_part_in_r²SCAN_eV": 2.99, "final-state_part_in_r²SCAN_eV": -0.32}, {"from": "free SiI4's Si bonded to 4 I", "eV": {"r²SCAN": -1.88, "HSE06": -1.73, "PBEsol": -1.97}, "initial-state_part_in_r²SCAN_eV": 0.43, "final-state_part_in_r²SCAN_eV": -2.31}], "in_r²SCAN": {"bader_charge_without_and_with_the_hole_e": [1.67, 0.34], "species'_gain_of_bader_electrons_with_the_hole": 0.63, "correction_for_the_hole's_images_already_included_eV": 2.82}}, {"line": "I 3d5/2", "atom": "I2", "which_is": "I in SiI4, bonded to Si, and to Si of the surface", "atoms_like_it_with_itself": 1, "bond_lengths_ang": {"Si": [2.55], "surface Si": [2.75]}, "height_over_the_clean_face's_outermost_heavy_atom_ang": 2.2, "binding_energy_eV": {"r²SCAN": 625.69, "HSE06": 625.72, "PBEsol": 625.52}, "shifts": [{"from": "free SiI4's I bonded to Si", "eV": {"r²SCAN": -0.83, "HSE06": -0.82, "PBEsol": -0.99}, "initial-state_part_in_r²SCAN_eV": 1.34, "final-state_part_in_r²SCAN_eV": -2.17}], "in_r²SCAN": {"bader_charge_without_and_with_the_hole_e": [-0.32, 0.05], "species'_gain_of_bader_electrons_with_the_hole": 0.42, "correction_for_the_hole's_images_already_included_eV": 2.83}}, {"line": "I 3d5/2", "atom": "I3", "which_is": "I in SiI4, bonded to Si", "atoms_like_it_with_itself": 3, "bond_lengths_ang": {"Si": [2.44]}, "height_over_the_clean_face's_outermost_heavy_atom_ang": 2.4, "doubt": "Its energy was slow to settle, probably as electrons drifted into a level that the hole pulls down. So every functional's value may include some or all of that transfer, and a measured line may be split, or lie higher. ", "binding_energy_eV": {"r²SCAN": 625.31, "HSE06": 625.37, "PBEsol": 625.17}, "shifts": [{"from": "free SiI4's I bonded to Si", "eV": {"r²SCAN": -1.21, "HSE06": -1.16, "PBEsol": -1.34}, "initial-state_part_in_r²SCAN_eV": 0.69, "final-state_part_in_r²SCAN_eV": -1.9}], "in_r²SCAN": {"bader_charge_without_and_with_the_hole_e": [-0.45, 0.05], "species'_gain_of_bader_electrons_with_the_hole": 0.39, "correction_for_the_hole's_images_already_included_eV": 2.89}}, {"line": "Si 2p3/2", "atom": "Si4", "which_is": "surface Si bonded to 3 Si, and to I of the species", "atoms_like_it_with_itself": 1, "bond_lengths_ang": {"Si": [2.35, 2.35, 2.4], "species I": [2.75]}, "height_over_the_clean_face's_outermost_heavy_atom_ang": -0.5, "binding_energy_eV": {"r²SCAN": 104.84, "HSE06": 105.0, "PBEsol": 104.86}, "shifts": [{"from": "the substrate's own line", "eV": {"r²SCAN": 0.59, "HSE06": 0.71, "PBEsol": 0.52}, "initial-state_part_in_r²SCAN_eV": 0.7, "final-state_part_in_r²SCAN_eV": -0.11}], "in_r²SCAN": {"bader_charge_without_and_with_the_hole_e": [-0.19, -0.95], "correction_for_the_hole's_images_already_included_eV": 2.66}}], "agreement_of_the_functionals": {"shifts_whose_sign_they_agree_on": 5, "shifts_whose_sign_they_disagree_on": 0, "their_mean_span": "0.25 eV, or 18% of the shifts' mean size"}, "clean_face's_top_atoms'_binding_energies_in_r²SCAN_eV": ["Si bonded to 3 Si, 0.0 Å deep: 103.74", "Si bonded to 4 Si, 1.5 Å deep: 104.27", "Si bonded to 3 Si, 0.7 Å deep: 104.46"], "structure": {"about": "In Å, with z along the outward normal. The atoms with lines are numbered, and the rest of the species and the slab's nearest atoms follow.", "cell_ang": [[10.872, 0.0, 0.0], [0.0, 10.872, 0.0], [0.0, 0.0, 25.0]], "atoms": ["Si1 0.00 0.00 0.00", "I2 1.68 -1.68 -0.92", "I3 0.71 2.21 -0.76", "Si4 1.78 -1.77 -3.67", "I 0.14 -0.15 2.43", "I -2.21 -0.70 -0.76", "Si 2.65 0.22 -4.57", "Si -0.22 -2.64 -4.57", "Si 3.44 -3.43 -3.16", "Si 1.13 -3.84 -6.10", "Si 3.84 -1.12 -6.10", "Si 2.49 -5.07 -4.59", "Si 5.08 -2.48 -4.59"]}, "run_times": ["the ground state of a slab in VASP, in PBEsol and then r²SCAN, with its answer to a field (77 atoms): 507 s on 16 vCPUs (AMD EPYC).", "the ground state of a slab in VASP, in PBEsol and then r²SCAN and then HSE06 (77 atoms): 552 s on 16 vCPUs (AMD EPYC).", "a core hole of a slab in VASP, in PBEsol and then r²SCAN, 4 runs (77 atoms): 245 to 375 s each on 16 vCPUs (AMD EPYC, Intel Xeon).", "a core hole of a slab in VASP, in PBEsol and then r²SCAN and then HSE06, 4 runs (77 atoms): 413 to 503 s each on 16 vCPUs (AMD EPYC)."]}